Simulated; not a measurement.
{"formula": "Eu3Rh4Al12", "space_group": "P6_3/mmc", "property": "optical response and colour of a metal", "method": {"name": "r²SCAN", "program": "dft", "known_error": "In our tests on 21 metals, its reflectance near 633 nm missed the measured one by 4 percentage points in the median, but by 19 to 28 in copper, TiN and AuAl₂, and in an earlier test by 38 in VN."}, "notes": ["The spectrum is that of independent particles, without local fields or spin–orbit coupling. The free electrons' damping isn't calculated, but taken as 0.1 eV. The transitions between bands are smeared by 0.1 eV, and their lifetimes, which would smooth peaks and dips, are left out.", "A reflectance is a flat surface's at normal incidence, and the colour is that of its mirror reflection in daylight. They and ε are means over polarisations. The film is free-standing and has that mean ε, and the sunlight is AM1.5G. The sphere is far smaller than the wavelength, and a value for a range is a mean over photon energy. The dip is the lowest clear local minimum from 390 to 750 nm, and its place is only rough.", "These are the figures of the magnetic order that is given, and can change much with that order. The plasma energy and colour can be far off if the moments are false. r²SCAN misplaces the f levels of Eu, so the transitions from or to them are unreliable.", "The lowest plasmon is taken as the first energy at which ε₁ rises through zero with an ε₂ under 2, or under 5 if that zero is sharp. The strongest peak of energy loss can lie far higher. Over 8 eV ε₁ often grazes zero, so the plasmon can be many eV wide, and another zero could have counted. Its energy hasn't been tested against measurement.", "The remaining notes are on the crystal's structure and ground state.", "r²SCAN puts Eu's filled 4f levels too high, which narrows the gap of a compound of divalent Eu or closes it, and its volume can be 5% too small.", "r²SCAN can choose the wrong magnetic order in a metal."], "caution": "The crystal's structure or ground state is in some doubt; see the notes after the results.", "values": {"unscreened_plasma_energy_of_free_electrons_eV": 1.95, "least_unscreened_plasma_energy_over_polarisations_eV": 1.32, "polarisation_of_plasmon_and_onset": "across c", "lowest_plasmon_eV": 15.6, "interband_onset_eV": null, "reflectance_percent": {"450 nm": 50, "550 nm": 46, "633 nm": 45, "650 nm": 45}, "permittivity_at_633_nm": {"ε1": 6.6, "ε2": 16}, "dip_in_reflectance": {"wavelength_nm": 620, "reflectance_percent": 45}, "interband_ε2": {"0.5 eV": 50, "0.75 eV": 38, "1 eV": 31, "1.25 eV": 22, "1.5 eV": 21, "2 eV": 16, "3 eV": 19, "5 eV": 9.5}, "colour_CIELAB": {"L*": 74, "a*": 0, "b*": -4, "C*": 4}, "sunlight_absorbed_by_an_opaque_piece_percent": 48, "daylight_through_a_10_nm_film_percent": 26, "width_of_hyperbolic_range_eV": 0.0, "absorption_of_a_small_sphere_in_water_um2_per_um3": {"400 to 700 nm": 12, "700 to 1350 nm": 5.7}, "mean_interband_ε2_from_800_to_2500_nm": 31}, "structure": {"cell": {"a": 8.845, "c": 9.612}, "sites": [["Eu", "6h", 0.1935, 0.387, 0.25], ["Rh", "2a", 0, 0, 0], ["Rh", "6g", 0.5, 0, 0], ["Al", "2b", 0, 0, 0.25], ["Al", "4f", "1/3", "2/3", 0.0047], ["Al", "6h", 0.5628, 0.1256, 0.25], ["Al", "12k", 0.1626, 0.3252, 0.5774]], "relaxed_in": "r²SCAN", "starting_structure": "a measured one from the Crystallography Open Database"}, "ground_state": {"method": "r²SCAN", "program": "dft", "energy_above_hull_meV_per_atom": 0, "magnetic_order": "ferromagnetic", "kind_of_order_is_decided_in_this_method": false}, "notes_on_the_results": {"notes": ["The free electrons' plasma energy is 1.95 eV (2.2 across c and 1.3 along c). The plasmon is given for light polarised across c, where the crystal conducts best. That polarisation's ε₁ first rises through zero at 1.25 eV, but with an ε₂ of 22 that is too damped to count as a plasmon. The lowest zero that is sharp, or has little loss, is the plasmon at 15.60 eV.", "Up to 8 eV, the mean ε₂ of the transitions between bands has a local peak of 20 at 2.6 eV. For light polarised across c, the ε₂ of the transitions between bands is already over 1 at 0.3 eV, the lowest energy that is looked at, so no onset is given. A clear window, in which it stays under 1 just above the plasmon, is looked for only where the plasmon lies under 5 eV.", "The absorption of a small sphere of it in water has no strong, clear peak between 0.5 and 5 eV, but rises to 56 μm² per μm³ by 5 eV. The sphere's plasmon needs ε₁ near −3.5 and a small ε₂.", "From 0.3 eV, the lowest energy that is looked at, to 1.25 eV, ε₁ is negative for one polarisation and positive for another. But to count as hyperbolic it has to be larger in size than ε₂ in both, and no such range is 0.05 eV wide. Within that stretch it comes nearest at 0.76 eV, where ε is −9.6 + 45i across c and 22 + 23i along c.", "The remaining notes are on the crystal's structure and ground state.", "The magnetic order is undecided, since the lowest states are too close to rank with confidence."]}, "run_times": {"this_property": ["r²SCAN single point with independent-particle optics (38 atoms, 180 k-points, 482 bands, k·p interpolation between the k-points, spin-polarised): 5.2 min on 16 vCPUs (AMD EPYC)."]}}